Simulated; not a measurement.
{"formula": "C12H10AgN5O3", "space_group": "P-1", "property": "effective masses", "method": {"name": "r²SCAN+rVV10 without spin–orbit coupling or phonons, as the bare bands' conductivity masses, averaged over each edge's carriers at 300 K", "program": "The DFT code and BoltzTraP2 26.3.1"}, "notes": ["A carrier's mass is the harmonic mean over directions.", "The distance to the next band is the least at one k-point, among the states within 0.1 eV of the edge.", "A density-of-states mass gives the effective density of states at 300 K, and can lie under the conductivity mass where a band isn't parabolic.", "Values are capped at 50 mₑ. A heavier mass is only rough, and the interpolation's noise can make it far too light.", "Coordinates of k are in the reciprocal axes of the conventional cell.", "The remaining notes are on the crystal's structure and ground state.", "r²SCAN+rVV10 puts Cu's and Ag's filled d levels too high, so such a compound's gap is typically 0.6 to 1.1 eV too narrow, and can close."], "caution": "Some of these results are doubtful; see the notes after them.", "values": {"electron_mass_mₑ": 18, "electron_masses_by_direction_mₑ": {"at 15° from [101]": 9.9, "at 11° from [10−1]": 26, "at 7° from the normal to the ac plane": 38}, "electron_density_of_states_mass_mₑ": 9.9, "effective_density_of_conduction_states_at_300_K_per_cm3": 7.8e+20, "conduction_bottom_at": "zone-boundary point k = (0, 0.5, −0.5)", "distance_to_the_next_conduction_band_eV": 0.05, "hole_mass_mₑ": 14, "hole_masses_by_direction_mₑ": {"along [110]": 5.2, "at 3° from [1−10]": "over 50", "at 2° from the normal to the ab plane": "over 50"}, "hole_density_of_states_mass_mₑ": 13, "effective_density_of_valence_states_at_300_K_per_cm3": 1.1e+21, "valence_top_at": "zone-boundary point k = (0.5, −0.5, 0)", "distance_to_the_next_valence_band_eV": 0.01}, "structure": {"cell": {"a": 8.63, "b": 8.875, "c": 9.258, "alpha": 108.01, "beta": 101.3, "gamma": 108.62}, "sites": [["Ag", "2i", 0.105, 0.2717, 0.5102], ["C", "2i", 0.0983, 0.6785, 0.2409], ["C", "2i", 0.1287, 0.8364, 0.2261], ["C", "2i", 0.1464, 0.2752, 0.1632], ["C", "2i", 0.1694, 0.5669, 0.1661], ["C", "2i", 0.2317, 0.8746, 0.1346], ["C", "2i", 0.2755, 0.6059, 0.0751], ["C", "2i", 0.3052, 0.763, 0.0625], ["C", "2i", 0.3132, 0.293, 0.2694], ["C", "2i", 0.4453, 0.2524, 0.488], ["C", "2i", 0.4577, 0.3162, 0.2195], ["C", "2i", 0.4023, 0.7007, 0.6945], ["C", "2i", 0.4121, 0.7395, 0.5617], ["O", "2i", 0.1612, 0.0145, 0.6072], ["O", "2i", 0.2158, 1.0166, 0.8481], ["O", "2i", 0.3056, 0.2586, 0.8154], ["N", "2i", 0.0072, 0.6034, 0.324], ["N", "2i", 0.0171, 0.455, 0.3041], ["N", "2i", 0.1133, 0.4307, 0.2089], ["N", "2i", 0.2287, 0.0967, 0.7583], ["N", "2i", 0.3098, 0.2683, 0.4051], ["H", "2i", 0.0368, 0.1728, 0.1662], ["H", "2i", 0.0776, 0.9248, 0.287], ["H", "2i", 0.1487, 0.2415, 0.0401], ["H", "2i", 0.2587, 0.9931, 0.1156], ["H", "2i", 0.3305, 0.5193, 1.0187], ["H", "2i", 0.3897, 0.8051, 0.9975], ["H", "2i", 0.2893, 0.6901, 0.732], ["H", "2i", 0.3109, 0.7652, 0.4984], ["H", "2i", 0.4349, 0.2297, 0.595], ["H", "2i", 0.4536, 0.3367, 0.1096]], "relaxed_in": "r²SCAN+rVV10", "starting_structure": "a measured one from the Crystallography Open Database"}, "ground_state": {"method": "r²SCAN+rVV10", "program": "dft", "energy_above_hull_meV_per_atom": 388, "magnetic_order": "none"}, "notes_on_the_results": {"notes": ["Holes, whose edge lies at the zone-boundary point k = (0.5, −0.5, 0): 5.18 mₑ along [110], 67 at 3° from [1−10] and 240 at 2° from the normal to the ab plane, with a harmonic mean of 14.1. Their density-of-states mass, with all bands and valleys, is 12.7 mₑ. At the edge's own wavevector, the next band lies 0.14 eV lower. Among the states within 0.1 eV of the edge, that vertical distance falls to about 0.01 eV.", "HSE06 puts the valence top at zone-boundary point k = (0.5, −0.5, 0.5), so the holes' masses may differ from these.", "The remaining notes are on the crystal's structure and ground state.", "The crystal's relaxation moved far from the starting structure.", "Its volume ends 10% smaller than in the measured structure from which it began. The calculation leaves out thermal and zero-point expansion."], "on_the_method": {"known_error": "We have no test on crystals of molecules or on bands as narrow as its electrons' and holes', whose masses depend strongly on the functional, and whose real carriers often hop as small polarons."}}, "run_times": {"this_property": ["r²SCAN+rVV10 single point with band energies, 5 runs (62 atoms, 3×3×3 k-mesh): from 13 s (bands at 1 k-point) to 1.7 min (bands at 320 k-points) on 16 vCPUs (Intel Xeon), summing to 5.2 min.", "BoltzTraP2, band interpolation and Boltzmann transport (62 atoms, 7 bands, 311 irreducible k-points): 3 s on 4 vCPUs (Intel Xeon).", "Together these used 83 vCPU-minutes."]}}